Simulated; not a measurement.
{"formula": "Cs2BaCdBr6", "space_group": "P2_1/c", "property": "orbital make-up of the electronic states", "method": {"name": "r²SCAN+rVV10, with Löwdin's projections of the states", "program": "our DFT code", "known_error": "In our tests on 61 crystals, our DFT code and VASP agreed within 0.05 eV on a centre and 1 point on a share nine times in ten, but another choice of orbitals often changes a share by 10 to 60% of itself, and typically moves a centre by 0.1 eV, or by 0.3 for an early metal's d and 0.7 for a metal's p."}, "notes": ["Our DFT code projects the states on free atoms' orbitals, made orthogonal by Löwdin's method, and our own script averages over energy, so counts and shares are approximate.", "A shell's centre is the mean energy of the middle 80% of its filled states, over all its element's atoms, and its marks are the means around their 10% and 90% points. Its count includes its share of the bonds, so a formally empty shell has one too.", "In our tests against measurement (in arXiv:1505.05245 and arXiv:2007.11150), r²SCAN put the d states of Zn and Cd 1.6 to 3.2 eV too high.", "Energies are from the valence-band top, and states are counted down to −17 eV. A shell may have gaps between its marks, so its centre is a mean and needn't be a level. Weight in a distant band can pull a mark far out, and the centre too.", "The shares of the highest filled and the lowest empty state are means over any states that are degenerate with them. Those within 0.3 eV can differ, since a flatter band nearby can outweigh that state.", "The empty d shell of Ba is projected on for the shares, and not for the counts.", "The empty d shell of Cs isn't projected on, so the other atoms' shares take in part of that weight.", "The d shell of Ba is wide enough to take in part of the neighbours' states, so its weight in the filled states can be too high.", "These states are calculated without spin–orbit coupling, which would split Ba 5p, Br 4p and Cs 5p.", "The remaining notes are on the crystal's structure and ground state.", "The gap of a halide in r²SCAN+rVV10 is typically 25 to 35% too narrow, by our tests."], "caution": "Some of these results are doubtful; see the notes after them.", "structure": {"cell": {"a": 8.001, "b": 8.276, "c": 14.067, "beta": 124.2}, "sites": [["Cs", "4e", 0.2696, 0.0593, 0.7518], ["Ba", "2a", 0, 0, 0], ["Cd", "2d", 0.5, 0, 0.5], ["Br", "4e", 0.2011, 0.0054, 0.2667], ["Br", "4e", 0.249, 0.6845, 0.0337], ["Br", "4e", 0.3523, 0.2181, 0.0342]], "relaxed_in": "r²SCAN+rVV10", "starting_structure": "a calculated one from the Alexandria database"}, "values": {"filled_shells": {"Cs 5p": {"electrons_per_atom": 6.0, "centre_eV": -6.3, "lower_mark_eV": -6.4, "upper_mark_eV": -6.3}, "Ba 5p": {"electrons_per_atom": 6.0, "centre_eV": -10.91, "lower_mark_eV": -11.7, "upper_mark_eV": -10.9}, "Cd 4d": {"electrons_per_atom": 10.0, "centre_eV": -6.7, "lower_mark_eV": -6.8, "upper_mark_eV": -6.6}, "Br 4p": {"electrons_per_atom": 5.7, "centre_eV": -0.75, "lower_mark_eV": -2.1, "upper_mark_eV": -0.1}}, "shares_within_0.3_eV_of_the_valence_band_top_percent": {"Br 4p": 97, "Cd 4d": 1, "Ba 5d": 1, "the rest": 2}, "shares_within_0.3_eV_of_the_conduction_band_bottom_percent": {"Ba 5d": 16, "Br 4p": 16, "the rest": 68}, "shares_of_the_highest_filled_state_percent": {"Br 4p": 98, "Cd 4d": 1, "the rest": 1}, "shares_of_the_lowest_empty_state_percent": {"Br 4p": 11, "the rest": 89}}, "ground_state": {"method": "r²SCAN+rVV10", "program": "our DFT code", "energy_above_hull_meV_per_atom": 51, "magnetic_order": "none"}, "notes_on_the_results": {"notes": ["The highest energy at which Cs 5p holds most of the states is −6.24 eV, and the next band begins 2.95 eV above that. The highest energy at which Ba 5p holds most of the states is −10.89 eV, and the next band begins 4.05 eV above that.", "The rest of the states lies in shells that aren't named, such as most elements' outer s, or in no orbital, as between the atoms. At the conduction-band bottom it is so large that the named shells are a poor description. Most metals' empty p shells aren't projected on, so their neighbours' counts and shares take in part of that weight."]}, "run_times": {"this_property": ["Our DFT code, r²SCAN+rVV10 single point with density of states, 2 runs (20 atoms, 3×3×3 k-mesh, 245-point k-mesh for the density of states): 68 s to 1.8 min each on 16 vCPUs (Intel Xeon).", "Of these, the runs added for the analysis of the shells (methods run: r²SCAN+rVV10) used 28 vCPU-minutes.", "Of these, the runs added for the analysis of the band edges (methods run: r²SCAN+rVV10) used 18 vCPU-minutes.", "A calculation may also rest on runs that weren't added for it."]}}